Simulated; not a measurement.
{"formula": "MgIn6Cl8", "space_group": "R-3", "property": "band gap", "method": {"name": "HSE06, without phonons or spin–orbit coupling, but for the values that name the coupling", "program": "dft", "known_error": "In our tests on 31 oxides and halides of Zn, Cd, Ga, In, Ge, Sn or Sb, HSE06's gap was nearly always narrower than the measured one, by 0.55 eV on average."}, "notes": ["HSE06's band edges were sought on its k-mesh, at points where the ground state's bands lie at or near their edges, and where its own levels pointed to a narrower gap. So a place that symmetry doesn't fix is usually taken from those bands, and is only rough.", "Coordinates of k are in the reciprocal axes of the conventional cell."], "caution": "The crystal's structure or ground state is in some doubt; see the notes after the results.", "structure": {"cell": {"a": 9.291, "c": 17.165}, "sites": [["Mg", "3a", 0, 0, 0], ["In", "18f", 0.0094, 0.4036, 0.912], ["Cl", "6c", 0, 0, 0.2772], ["Cl", "18f", 0.0367, 0.7994, 0.9183]], "relaxed_in": "r²SCAN+rVV10", "starting_structure": "a calculated one from the Alexandria database"}, "values": {"band_gap_eV": 3.1, "gap_type": "indirect, but nearly direct", "valence_top_at": "near k = (0.41, 0.19, 0.11)", "conduction_bottom_at": "near k = (0.41, 0.07, 0.11)", "least_direct_gap_eV": 3.12, "least_direct_gap_at": "near k = (0.44, 0.11, 0.17)", "band_gap_with_spin_orbit_eV": 3.07}, "ground_state": {"method": "r²SCAN+rVV10", "program": "dft", "energy_above_hull_meV_per_atom": 28, "band_gap_eV": 2.72, "magnetic_order": "none"}, "notes_on_the_results": {"notes": ["At their nearest, the two edges' k-points lie 0.09 Å⁻¹ apart.", "The gap with spin–orbit coupling is HSE06's, less the 0.03 eV that the coupling takes from the gap in r²SCAN on this structure.", "The remaining notes are on the crystal's structure and ground state.", "The crystal's relaxation moved far from the starting structure."]}, "run_times": {"this_property": ["HSE06 single point with band energies (15 atoms, 3×3×3 k-mesh, bands at 6 k-points): 41 s on 16 vCPUs (Intel Xeon).", "r²SCAN single point, 2 runs (15 atoms): 5 s (3×3×3 k-mesh) and 27 s (108 k-points) on 4 vCPUs (Intel Xeon).", "r²SCAN single point with band energies (15 atoms, 3×3×3 k-mesh, bands at 48 k-points): 20 s on 16 vCPUs (Intel Xeon).", "r²SCAN single point with band energies (15 atoms, 3×3×3 k-mesh, bands at 17 k-points): 16 s on 4 vCPUs (Intel Xeon).", "r²SCAN+SOC single point with band energies (15 atoms, 3×3×3 k-mesh, with a search for the band edges over many further k-points): 14 s on 16 vCPUs (Intel Xeon).", "Together these used 23 vCPU-minutes.", "Of these, the runs added for a study of the band edges with spin–orbit coupling (methods run: r²SCAN, r²SCAN+SOC) used 12 vCPU-minutes.", "A calculation may also rest on runs that weren't added for it."]}}